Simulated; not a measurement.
{"formula": "Cd4ZnTe5", "space_group": "R3m", "property": "point defect", "of": {"defect": "N on Te's site", "site": ["Te", "3a", 0, 0, 0.9497]}, "method": {"name": "HSE06 supercell at one k-point, with the atoms held where r²SCAN+rVV10 left them after a search in PBEsol, and corrected for its size", "program": "VASP 6.6.1, with our DFT code for the band gap and the permittivities, and pydefect 0.10.1 for the correction", "known_error": "Only two deep acceptors' levels were checked, which were 0.06 and 0.13 eV deeper than measured."}, "notes": ["Charges from +1 to −1 were calculated, in a supercell of 70 atoms whose images lie 12.0 Å apart. There, at one mean-value k-point, away from Γ, VASP relaxed twelve defect structures with PBEsol, and then, with r²SCAN+rVV10, the best at each charge that the defect held. A relaxation stops, often at its first step in the second functional, once it is predicted to gain under 4 meV more in the first or 8 meV in the second, and that gain is counted. One that runs out of steps may have up to 50 meV left. The size correction (after Kumagai and Oba) uses a static permittivity of 10.5 to 10.7 by axis. Of three sites it is on the one that is lowest at a charge of −1, by 0.04 and 0.21 eV in PBEsol. Its other charges were started only there, and on another site its levels may differ. Of the five sites that Te has, only three were calculated.", "Only the nearest neighbours are listed, so longer bonds may be left out.", "A shallow level's depth isn't the hybrid's own, since the model takes its mass and permittivity from the study in r²SCAN.", "The remaining notes are on the crystal's structure and ground state.", "Without spin–orbit coupling, a narrow gap in r²SCAN+rVV10 of a compound of Sb, Te, Hg or Tl can be too wide as well as too narrow.", "With spin–orbit coupling a gap in r²SCAN+rVV10 is usually too narrow, so it needn't be nearer the real one than the gap without."], "values": {"host_band_gap_eV": 1.57, "stable_charges": [0, -1], "transition_levels": [{"charges": "0/-1", "above_valence_band_eV": 0.06, "below_conduction_band_eV": 1.51, "kind": "shallow acceptor"}]}, "structure": {"cell": {"a": 4.543, "c": 55.94}, "sites": [["Cd", "3a", 0, 0, 0], ["Cd", "3a", 0, 0, 0.1969], ["Cd", "3a", 0, 0, 0.4015], ["Cd", "3a", 0, 0, 0.5985], ["Zn", "3a", 0, 0, 0.7997], ["Te", "3a", 0, 0, 0.1465], ["Te", "3a", 0, 0, 0.3512], ["Te", "3a", 0, 0, 0.5482], ["Te", "3a", 0, 0, 0.7526], ["Te", "3a", 0, 0, 0.9497]], "relaxed_in": "r²SCAN+rVV10", "starting_structure": "a calculated one from the Alexandria database"}, "ground_state": {"method": "r²SCAN+rVV10", "program": "our DFT code", "energy_above_hull_meV_per_atom": 14, "magnetic_order": "none"}, "notes_on_the_results": {"notes": ["VASP then ran HSE06 on two of the defect's structures and on the perfect cell, with the atoms held. Those are the states that were stable in r²SCAN or might become so, and the hybrid hasn't tested any other charge. The valence-band top is the perfect cell's highest level, moved by r²SCAN's step from its k-point to the true top, and the gap of 1.6 eV is HSE06's by our DFT code. These values leave out spin–orbit coupling, which narrows the ground state's gap by 0.26 eV.", "As the Fermi level rises through the gap, the defect's charge goes from 0 to −1. (0/−1) is shallow: no deeper state of its hole was found, and a hydrogen-like model with a calculated band mass of 0.53 free-electron masses binds it by roughly 0.064 eV. No positive state was found to be stable in the gap.", "Counting from the valence-band top, the study from r²SCAN+rVV10's energies, in the same gap, has (0/−1) shallow, about 0.064 eV from the valence-band top by a hydrogen-like model.", "At a charge of −1, it has 4 Cd at 2.19 Å, where Te had 4 Cd at 2.81 Å."]}, "run_times": {"this_property": ["Our DFT code, r²SCAN single point, 2 runs (10 atoms): 5 s (25 k-points) and 25 s (128 k-points) on 4 vCPUs.", "Our DFT code, r²SCAN single point with band energies (10 atoms, 25 k-points, bands at 35 k-points): 5 s on 16 vCPUs (AMD EPYC).", "Our DFT code, r²SCAN single point with band energies, 2 runs (10 atoms): 9 s (64 k-points, bands at 4 k-points) and 12 s (25 k-points, bands at 7 k-points) on 4 vCPUs (Intel Xeon 6975P-C).", "Our DFT code, HSE06 single point with band energies (10 atoms, 49 k-points, bands at 1 k-point): 85 s on 16 vCPUs (AMD EPYC).", "Our DFT code, r²SCAN DFPT Γ-point phonons, permittivity and Born charges with their ground state (10 atoms, 100 k-points, 200-point k-mesh for the density and further k-points of its own for the field's response): 9 s on one H100 GPU.", "pydefect, finite-size charge corrections, 16 runs: 2 to 3 s each on 4 vCPUs, summing to 40 s.", "Its runs, timed or not, include those on the perfect crystal, and the semilocal search for the defect's structures."]}}